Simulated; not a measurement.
{"formula": "LaMnRuSi2", "space_group": "I-4m2", "property": "magnetic ground state among collinear orders", "method": {"name": "r²SCAN", "program": "dft", "known_error": "On metals of V to Ni other than oxides and halides in our tests, it told rightly whether a magnet has a net moment or is an antiferromagnet in 82 of 96, made strong magnets' net moments 14% too large on average, and gave moments to 13 of 22 that have no magnetic order. Its competing phases and elements may have used one too. Put on one zero, their energies agreed within 0.13 meV per atom in nine of ten, but about one magnetic run in fifty ended in another state."}, "notes": ["The moments are spins alone, and a site's is that within a sphere whose radius is about 0.4 of its atom's shortest bond.", "The polarisation is averaged over about 0.1 eV.", "Moments that are too large can reverse the polarisation's sign, as they do in iron.", "In our tests r²SCAN made most magnetic metals' net moments too large, a few by over half. A weak moment can be several times too large, and even a large one may not be real."], "caution": "Some of these results are doubtful; see the notes after them.", "values": {"magnetic_order": "ferromagnetic", "kind_of_order_is_decided_in_this_method": true, "net_moment_μB_per_formula_unit": 2.71, "magnetisation_T": 0.36, "site_moments_μB": {"La": -0.07, "Mn": 3.12, "Ru": -0.13, "Si": -0.07}, "spin_polarisation_at_fermi_level_percent": 33, "list_of_orders": [{"order": "parallel spins", "energy_meV_per_magnetic_atom": 0}, {"order": "spins opposed in none of the Mn–Mn pairs at 4.10 Å and half at 6.03 Å", "energy_meV_per_magnetic_atom": 22}, {"order": "spins opposed in none of the Mn–Mn pairs at 4.10 Å and all at 6.03 Å", "energy_meV_per_magnetic_atom": 56}, {"order": "spins opposed in half of the Mn–Mn pairs at 4.10 Å and half at 6.03 Å", "energy_meV_per_magnetic_atom": 102}, {"order": "spins opposed in all of the Mn–Mn pairs at 4.10 Å and half at 6.03 Å", "energy_meV_per_magnetic_atom": 187}]}, "structure": {"cell": {"a": 4.096, "c": 10.58}, "sites": [["La", "2a", 0, 0, 0], ["Mn", "2c", 0, 0.5, 0.25], ["Ru", "2d", 0, 0.5, 0.75], ["Si", "4e", 0, 0, 0.3732]], "relaxed_in": "r²SCAN", "starting_structure": "a calculated one from the Open Quantum Materials Database"}, "ground_state": {"method": "r²SCAN", "program": "dft", "energy_above_hull_meV_per_atom": 14}, "notes_on_the_results": {"notes": ["By their coarse meshes of k-points, the list's energies can be several meV off.", "This is the lowest state found from five collinear starts. The list's distances and energies, per Mn, are from rougher runs with fewer k-points, on the structure relaxed from parallel spins. With the two compared states relaxed and with the full k-points, the best other state of short period lies 56 meV per Mn higher. An order that turns over less often, as with two layers up and two down, lies closer to parallel spins, at +22 meV per Mn with the full k-points, but isn't counted as the best other state."]}}